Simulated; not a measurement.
{"formula": "YBrCl2", "space_group": "C2/m", "property": "refractive index and optical absorption", "method": {"name": "r²SCAN+rVV10 by independent particles, moved to HSE06's gap, without excitons, local fields, phonons or spin–orbit coupling", "program": "dft", "known_error": "In our tests on 54 crystals with direct gaps over 1.2 eV, it missed the refractive index measured below the gap by 3% on average, while Abbe numbers were about a quarter too high, and absorption near the edge was often only half the measured."}, "notes": ["Local fields would lower the index and the absorption most for light polarised perpendicular to its layers. In our tests on four layered semiconductors, that index less the one within the layers was 0.2 to 0.6 too high, so a large birefringence may be half the real one, and a small one many times too small or of the wrong sign.", "The onsets rest on HSE06's gap, which is too narrow in such halides, and leave out excitons, which lower a real edge and so take back part of that error. In our tests on five, that gap lay from 1.5 eV under the measured edge of absorption to 0.3 above it.", "Coordinates of k are in the reciprocal axes of the conventional cell.", "The remaining notes are on the crystal's structure and ground state.", "The gap of a halide in r²SCAN+rVV10 is typically 25 to 35% too narrow, by our tests."], "caution": "Some of these results are doubtful; see the notes after them.", "values": {"refractive_index_at_long_wavelengths": 1.78, "electronic_permittivity": 3.15, "refractive_index_at_589_nm": 1.81, "refractive_index_at_589_nm_by_polarisation": {"at 17° from c": 1.78, "at 36° from a": 1.82, "along b": 1.83}, "birefringence_at_long_wavelengths": 0.047, "birefringence_at_589_nm": 0.053, "abbe_number": 33, "onset_of_direct_absorption_at_1_per_μm_eV": 5.62, "onset_above_band_gap_eV": 0.29, "onset_of_direct_absorption_at_10_per_μm_eV": 5.74, "direct_absorption_at_589_nm_per_μm": 0, "efficiency_of_an_ideal_solar_cell_0.5_μm_thick_by_direct_absorption_percent": 0.0}, "structure": {"cell": {"a": 6.815, "b": 12.214, "c": 6.404, "beta": 109.46}, "sites": [["Y", "4g", 0, 0.1674, 0], ["Br", "4i", 0.233, 0, 0.2663], ["Cl", "8j", 0.2454, 0.1825, 0.7575]], "relaxed_in": "r²SCAN+rVV10", "starting_structure": "a calculated one from the Open Quantum Materials Database"}, "ground_state": {"method": "r²SCAN+rVV10", "program": "dft", "energy_above_hull_meV_per_atom": 18, "magnetic_order": "none"}, "notes_on_the_results": {"notes": ["Every transition is moved up by 0.80 eV, which makes the least direct gap 5.53 eV, as in HSE06. The band gap in HSE06 is 5.33 eV, and without phonons nothing is absorbed between the two.", "The transition across r²SCAN+rVV10's least direct gap, at a point near k = (0.06, 1, 0.03), is weak: its Kane energy 2|p|²/m is 0.14 eV, as a mean over polarisations. The first transition at that point whose mean Kane energy is 1 eV or more lies 0.82 eV higher.", "Some polarisation reaches 1 per μm at 5.58 eV, and at 5.74 eV all of them do, a spread of 0.16 eV. The first polarisation lies at 50° from c and the last at 26° from a, 85° apart.", "Up to 13 eV, the mean ε₂, smoothed by 0.1 eV, has peaks of 4.1 at 6.6 eV, 4.9 at 8.5 eV, 4.9 at 9.1 eV and 3.7 at 10.5 eV.", "Spin–orbit coupling, which is left out, narrows the band gap by 0.08 eV, and may move the onsets by as much.", "The remaining notes are on the crystal's structure and ground state.", "Learned potentials relaxed some other structures of this formula and put them higher, and DFT didn't calculate them, so one may still be lower."]}, "run_times": {"this_property": ["HSE06 single point with band energies (8 atoms, 3×3×3 k-mesh, bands at 9 k-points): 11 s on 16 vCPUs (AMD EPYC).", "r²SCAN+rVV10 single point with independent-particle optics (8 atoms, 80 k-points, 87 bands, k·p interpolation between the k-points): 43 s on 4 vCPUs (AMD EPYC).", "r²SCAN+rVV10 single point with independent-particle optics (8 atoms, 80 k-points, 1 k-point for the optics, 35 empty bands): 25 s on 4 vCPUs (Intel Xeon).", "Together these used 7.5 vCPU-minutes."]}}